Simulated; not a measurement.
{"formula": "HfNbN", "space_group": "P3m1", "property": "electric field gradients and quadrupole couplings", "method": {"name": "r²SCAN", "program": "dft", "known_error": "In our tests on 74 crystals, 83 quadrupole couplings of various elements lay typically 10% from the measured ones, and within 25% four times in five, though small ones can be far off."}, "notes": ["The gradients are for atoms at rest. Vzz is the tensor's principal value of largest size. A coupling is the size of eQVzz/h, for the isotope's tabulated quadrupole moment Q (Stone, IAEA, INDC(NDS)-0833, 2021).", "Spin–orbit coupling is left out, which can move the gradients at and beside Hf. In our tests it moved some heavy elements' by next to nothing, and Bi's in Bi₂Se₃ by over half."], "caution": "Some of these results are doubtful; see the notes after them.", "values": {"sites": {"Hf": {"Vzz_1e21_V_per_m2": -4.62, "asymmetry": 0.0, "isotope": "177Hf", "quadrupole_coupling_size_MHz": 377, "highest_NQR_line_MHz": 80.7}, "Nb": {"Vzz_1e21_V_per_m2": -4.57, "asymmetry": 0.0, "Vzz_axis": "along c", "isotope": "93Nb", "quadrupole_coupling_size_MHz": 35.4, "highest_NQR_line_MHz": 5.9}, "N": {"Vzz_1e21_V_per_m2": -0.4, "asymmetry": 0.0, "isotope": "14N", "quadrupole_coupling_size_MHz": 0.197, "highest_NQR_line_MHz": 0.148}}}, "structure": {"cell": {"a": 3.159, "c": 5.025}, "sites": [["Hf", "1a", 0, 0, 0], ["Nb", "1b", "1/3", "2/3", 0.4962], ["N", "1c", "2/3", "1/3", 0.7475]], "relaxed_in": "r²SCAN", "starting_structure": "a calculated one from the Alexandria database"}, "ground_state": {"method": "r²SCAN", "program": "dft", "energy_above_hull_meV_per_atom": 78, "magnetic_order": "none"}, "notes_on_the_results": {"notes": ["By Löwdin's projections, Nb's d orbitals hold 4.08 electrons, and dxy + dx²−y² − (dxz + dyz)/2 − dz² is −0.16, with z along the axis of Vzz. These counts move charge from anions to cations, so they compare only between sites with like neighbours, and to about 0.03 electron. A positive imbalance makes Vzz more positive, but uneven p orbitals, which aren't counted, often outweigh it.", "At Hf and N, a coarser mesh of k-points may change the gradient by up to a quarter, or by 0.04 × 10²¹ V/m² where it is small."]}, "run_times": {"this_property": ["r²SCAN single point with electric field gradients (3 atoms, 26,950 k-points): 26 s on 16 vCPUs (Intel Xeon).", "r²SCAN single point with electric field gradients (3 atoms, 10,800 k-points): 32 s on 4 vCPUs (Intel Xeon).", "r²SCAN single point (3 atoms, 5,616 k-points): 33 s on 4 vCPUs (Intel Xeon).", "Together these used 11 vCPU-minutes."]}}